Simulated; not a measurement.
{"formula": "PbCuScSe3", "space_group": "Cmcm", "property": "band gap", "method": {"name": "HSE06, without phonons or spin–orbit coupling, but for the values that name the coupling", "program": "dft", "known_error": "In our tests on 56 compounds of Tl, Pb or Bi, HSE06 without spin–orbit coupling missed the measured gap by 0.5 eV on average, and was usually too wide."}, "notes": ["HSE06's band edges were sought on its k-mesh, at points where the ground state's bands lie at or near their edges, and where its own levels pointed to a narrower gap. So a place that symmetry doesn't fix is usually taken from those bands, and is only rough.", "The change that spin–orbit coupling makes to the gap is from HSE06 made self-consistent with it.", "In our tests on 16 gaps under 4 eV, HSE06 with the coupling was 0.2 eV narrower than measured on average, and it can be 1 eV narrower in an ionic crystal.", "Coordinates of k are in the reciprocal axes of the conventional cell."], "values": {"band_gap_eV": 1.54, "gap_type": "indirect", "valence_top_at": "zone-boundary point k = (0, 1, 0)", "conduction_bottom_at": "near k = (0.38, 1, 0)", "least_direct_gap_eV": 1.86, "least_direct_gap_at": "zone-boundary point k = (0, 1, 0)", "band_gap_with_spin_orbit_eV": 1.22, "least_direct_gap_with_spin_orbit_eV": 1.68}, "structure": {"cell": {"a": 3.948, "b": 13.455, "c": 10.164}, "sites": [["Pb", "4c", 0, 0.2434, 0.25], ["Cu", "4c", 0, 0.532, 0.25], ["Sc", "4a", 0, 0, 0], ["Se", "4c", 0, 0.9238, 0.25], ["Se", "8f", 0, 0.3647, 0.556]], "relaxed_in": "r²SCAN", "starting_structure": "a calculated one, made by putting other elements into a structure from the Materials Project or the Crystallography Open Database and relaxing it with the learned potential PET-OMat"}, "ground_state": {"method": "r²SCAN", "program": "dft", "energy_above_hull_meV_per_atom": 2, "band_gap_eV": 0.99, "band_gap_with_spin_orbit_eV": 0.72, "magnetic_order": "none"}, "run_times": {"this_property": ["HSE06 single point with band energies, 2 runs (12 atoms): 13 s (20 k-points, bands at 2 k-points) and 48 s (81 k-points, bands at 7 k-points) on 16 vCPUs.", "HSE06+SOC single point with band energies (12 atoms, 20 k-points, bands at 2 k-points): 2.3 min on 32 vCPUs (Intel Xeon).", "Together these used 90 vCPU-minutes."]}}